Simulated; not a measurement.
{"step": "Rh(C2H4)2(acac)* → Rh(CH3C(O)CHC(CH2)O)(C2H4)2* + H*", "covered_by": "B*, 37 in the cell, or 23.5 a nm²", "abbreviations": {"acac": "acetylacetonate, C5H7O2"}, "face": "Rh(111)", "about": "Part of a network of reactions for the thermal atomic layer deposition of Rh on itself. The slab was cut from the crystal at rev-vdW-DF2's lattice (a = 3.811 Å), and is 6.6 Å thick, with its lowest 50% of atoms held. In rev-vdW-DF2's tests of this slab with Cl, CO and an adatom, a finer k-mesh than the energies' moved an energy of adsorption by up to 0.01 eV (0.6%), a wider cell (where the site was the same) by 0.04 eV (2.1%), and more held layers by 0.06 eV (3.0%), where the percentages are of those energies' mean size. The clean slab has no moment in rev-vdW-DF2, but r²SCAN+rVV10 has a magnetic state that is 3 meV an atom lower, which isn't used.", "method": "Plane-wave PAW DFT in our DFT code. rev-vdW-DF2 made the structures and vibrations, from starts that learned potentials proposed, and r²SCAN+rVV10, optB88-vdW and RPBE are single points on those structures. optB88-vdW is close kin to rev-vdW-DF2, so their agreement shows little. RPBE has no dispersion, so it binds large fragments too weakly, to the slab and to each other. A star marks what is adsorbed. Energies are electronic, with no zero-point energy unless they say so. PET-MAD ran with D3 dispersion. The slab is Rh100, with its lowest 50 atoms held, in a cell of 1.57 nm² by 27.5 Å, with a dipole correction. Its k-mesh is 2×2 shifted for structures and 3×3 for energies, which are extrapolated from a Gaussian smearing of 0.2 eV. Each energy had a search for lower electronic states. rev-vdW-DF2's also tested for a magnet, and the other methods have spin only where it found one. In a bond or a structure the slab's atoms are marked (s) and the layer's (l), and z is from the slab's highest atom under the layer alone. Atoms count as bonded within 1.22 times the sum of their covalent radii plus 0.1 Å, and hollows of different stacking aren't told apart. Wavenumbers are with the slab held still, so by the reduced mass the stretch of a bond to one of its atoms is too low, by up to about half where that atom is much the lighter. The layer is held still too, so the stretch of a heavy atom's bond to one of its light atoms can be several times too low. The layer serves as the surface. Its atoms stay near their places in the lowest arrangement found in which all touch the slab, and none of the slab's moves by over about 1.8 Å. Each energy is taken against that layer alone. Whatever the equation names is added to the whole layer. Whether such a layer would form, or last at a process's temperature, isn't tested here. Each reactant and product is at its lowest found, in a cell of its own with the whole layer.", "the_layer_alone_in_rev-vdW-DF2": {"copies_by_their_bonds": {"B to 3 Rh": 19, "B to 2 Rh": 11, "B to 1 Rh": 7}, "contacts_of_bonding_length_between_copies": {"B–B": 61}}, "search": "The learned potential PET-MAD began 18 scans and 40 guesses with the bonds half made, and refined the lowest. DFT tried 2 of its lowest paths, and a lower one may exist. Moves between sites are taken to be faster than the step.", "known_errors": ["Against 15 barriers of small molecules on Ru, Rh, Ir and NiAl, derived from measurements (three are those of functionals that match molecular beams, one of them RPBE), the mean absolute error was 0.41 eV (46% of the mean size) in rev-vdW-DF2, 0.50 (55%) in r²SCAN+rVV10, 0.35 (39%) in optB88-vdW and 0.16 (18%) in RPBE. On average rev-vdW-DF2 put the 7 from the gas 0.56 eV (77%) too low, the 5 splittings on the surface 0.29 eV (31%) too low and the 3 recombinations 0.28 eV (22%) too high. In rev-vdW-DF2, 29 differences between them of over 0.2 eV (0.87 on average) were 58% off, and 86% had the right sign. So rev-vdW-DF2 missed our pass mark (0.2 eV and 25%, with differences under 50% off and 85% right in sign). RPBE met it. Trends between faces are barely tested. No measured case had a halogen, a precursor or a large ligand, or was on Mo or a silicide.", "In all 26 whole reactions that were checked against tabulated enthalpies (of metal halides, carbonyls and RuO₄), all four methods put the way from the gaseous precursor to the film too far uphill, by a mean 1.6 to 1.9 eV a molecule (47% to 57% of the mean size). Their spread doesn't show this error, and how it's shared among the steps is unknown.", "That check is of clean faces. Among spectators only two values were checked, water's binding among O on Ru and CO's barrier to burning among O on Rh (with 0.44 of a layer, against the measured 0.5), and the mean absolute error was 0.18 eV (20% of the mean size) in rev-vdW-DF2, 0.33 (37%) in r²SCAN+rVV10, 0.18 (21%) in optB88-vdW and 0.27 (30%) in RPBE. These are too few for a pass.", "A lower arrangement may exist. A fragment that is no step's reactant has seldom had such a start.", "Of 161 random states and tops on covered faces, a search twice as long from another seed found one lower by over 0.1 eV for 29 (18%), by 1.12 eV at most, and only a higher one for 25. It found one for 1 of the 2 that had none.", "In 14 random cases with no spin in the narrower cells, VASP's r²SCAN+rVV10 gave the saddles' heights over their two ends within 0.008 eV of this program's on average (1.0% of their mean size), and 0.04 eV at worst."], "outcome": "The top is a saddle that was converged on DFT's forces, with a negative curvature along its mode. DFT relaxations from its two sides gave the structures before and after it. Those could stop at 0.05 eV/Å, so either may be a shelf and no true minimum.", "top_above_the_reactants_eV": {"covered": {"rev-vdW-DF2": 1.24, "r²SCAN+rVV10": 1.35, "optB88-vdW": 1.36, "RPBE": 1.13, "range": "0.23 eV, 18% of their mean size (0.12 eV without RPBE)"}, "clean": {"rev-vdW-DF2": 0.45, "r²SCAN+rVV10": 0.39, "optB88-vdW": 0.54, "RPBE": 0.55}}, "top_above_the_free_molecule_eV": {"covered": {"rev-vdW-DF2": -0.8, "r²SCAN+rVV10": -0.83, "optB88-vdW": -0.74, "RPBE": 1.29, "range": "2.12 eV, 232% of their mean size (0.09 eV without RPBE)", "signs": "differ, but only by RPBE's"}, "clean": {"rev-vdW-DF2": -2.02, "r²SCAN+rVV10": -2.73, "optB88-vdW": -1.94, "RPBE": 1.02}}, "top_above_the_products_eV": {"covered": {"rev-vdW-DF2": 3.37, "r²SCAN+rVV10": 3.59, "optB88-vdW": 3.4, "RPBE": 2.8, "range": "0.79 eV, 24% of their mean size (0.22 eV without RPBE)"}, "clean": {"rev-vdW-DF2": 0.79, "r²SCAN+rVV10": 0.81, "optB88-vdW": 0.76, "RPBE": 0.75}}, "reaction_energy_eV": {"covered": {"rev-vdW-DF2": -2.13, "r²SCAN+rVV10": -2.24, "optB88-vdW": -2.04, "RPBE": -1.66, "range": "0.58 eV, 29% of their mean size (0.20 eV without RPBE)", "signs": "agree"}, "clean": {"rev-vdW-DF2": -0.34, "r²SCAN+rVV10": -0.42, "optB88-vdW": -0.22, "RPBE": -0.2}}, "rise_of_the_top_from_the_clean_face_eV": {"rev-vdW-DF2": 1.21, "r²SCAN+rVV10": 1.9, "optB88-vdW": 1.2, "RPBE": 0.27, "range": "1.63 eV, 142% of their mean size (0.70 eV without RPBE)", "signs": "agree"}, "rates": {"about": "By transition-state theory, at kT/h over the highest in free energy of the top and the two sides, with no tunnelling, diffusion or count of equivalent paths. Where two fragments meet, a constant is per site, and is to be multiplied by both coverages. The adsorbate's atoms vibrate harmonically on a rigid slab, with imaginary modes and those under 50 cm⁻¹ raised to that, which understates the entropy of what is loosely bound. They leave out the layer's own vibrations and the entropy of its arrangements.", "°C": [200, 300, 400], "forward": {"rev-vdW-DF2_zero_point_change_to_the_top_eV": -0.15, "rev-vdW-DF2_prefactor_over_the_top_at_300_°C_per_s": "1.7e+12", "log10_rate_constant_per_s": {"rev-vdW-DF2": [0.6, 2.7, 4.1], "r²SCAN+rVV10": [-0.5, 1.8, 3.3], "optB88-vdW": [-0.7, 1.6, 3.2], "RPBE": [1.8, 3.6, 4.9], "range": [2.5, 2.0, 1.7], "range_without_RPBE": [1.3, 1.1, 0.9]}}, "backward": {"rev-vdW-DF2_zero_point_change_to_the_top_eV": -0.15, "rev-vdW-DF2_prefactor_over_the_top_at_300_°C_per_s": "1.1e+15", "log10_rate_constant_per_s": {"rev-vdW-DF2": [-19.4, -13.2, -8.9], "r²SCAN+rVV10": [-21.7, -15.1, -10.5], "optB88-vdW": [-19.7, -13.5, -9.1], "RPBE": [-13.3, -8.2, -4.6], "range": [8.4, 6.9, 5.9], "range_without_RPBE": [2.3, 1.9, 1.6]}}, "from_the_gas": {"about": "Of an ideal gas that is trapped at every collision, and then either leaves or takes this step, on 15 sites a nm².", "collisions_per_site_and_s_at_10_Pa": [5000.0, 4600.0, 4200.0], "log10_chance_per_collision": {"rev-vdW-DF2": [0.0, -0.1, -0.5], "r²SCAN+rVV10": [0.0, -0.1, -0.4], "optB88-vdW": [0.0, -0.2, -0.9], "RPBE": [-20.1, -17.7, -16.1], "range": [20.1, 17.6, 15.7], "range_without_RPBE": [0.0, 0.1, 0.5]}}}, "in_rev-vdW-DF2": {"apart": {"Rh(C2H4)2(acac)*": "Rh to 2 B; C to 1 B", "Rh(CH3C(O)CHC(CH2)O)(C2H4)2*": "Rh to 2 B; C to 1 B (×3); O to 1 B", "H*": "H to 1 B"}, "along_the_path": {"before": {"eV_against_the_top_on_the_structures_mesh": -1.0, "parting_C23–H25_Å": 1.1, "bonded": "Rh to 2 B; C to 1 B"}, "top": {"eV_against_the_top_on_the_structures_mesh": 0.0, "parting_C23–H25_Å": 1.71, "bonded": "Rh to 2 B; C to 1 B; H to 1 B"}, "after": {"eV_against_the_top_on_the_structures_mesh": -0.39, "parting_C23–H25_Å": 3.01, "bonded": "Rh to 3 B; C to 1 B; H to 2 B"}}, "at_the_top": {"bonds_to_the_slab_Å": {"Rh1–B(l)": [2.19, 2.4], "C20–B(l)": [1.65], "H25–B(l)": [1.39]}, "own_bonds_Å": {"Rh1–C2": 2.19, "Rh1–C5": 2.17, "C2–C5": 1.39, "Rh1–C8": 2.2, "Rh1–C11": 2.19, "C8–C11": 1.41, "C14–C18": 1.5, "Rh1–O19": 2.24, "C18–O19": 1.25, "C18–C20": 1.49, "C20–C22": 1.51, "C22–C23": 1.4, "Rh1–O27": 2.11, "C22–O27": 1.29}, "bader_charge_e": -0.29, "bader_charges_e": {"Rh1": 0.6, "C2": -0.08, "C5": -0.07, "C8": -0.08, "C11": -0.07, "C14": -0.0, "C18": 0.88, "O19": -1.11, "C20": -0.46, "C22": 0.72, "C23": -0.12, "O27": -1.08}, "work_function_eV": {"the_layer_alone": 5.3, "with_it": 4.2}, "wavenumbers_cm-1": "946i 55 64 68 76 93 116 120 126 139 145 174 203 227 230 239 257 269 276 331 363 365 390 434 452 491 555 597 632 673 694 711 716 793 803 829 841 925 929 936 940 951 973 979 987 989 999 1022 1040 1154 1188 1203 1211 1248 1259 1313 1337 1366 1399 1406 1408 1417 1417 1484 1502 1508 1581 2935 2968 2993 3030 3032 3033 3037 3050 3058 3111 3117 3129 3136 3142", "structure_Å": "Rh1 0.00 0.00 3.89; C2 -1.98 0.92 3.69; H3 -2.06 1.46 2.75; H4 -2.70 0.12 3.85; C5 -1.32 1.48 4.78; H6 -0.87 2.47 4.70; H7 -1.56 1.14 5.79; C8 1.13 0.50 5.72; H9 0.51 0.94 6.50; H10 1.66 -0.42 5.98; C11 1.60 1.29 4.65; H12 1.36 2.35 4.59; H13 2.50 0.98 4.11; C14 -1.82 -3.99 5.02; H15 -1.98 -4.72 4.21; H16 -1.42 -4.55 5.88; H17 -2.77 -3.52 5.29; C18 -0.82 -2.95 4.59; O19 -1.10 -1.75 4.76; C20 0.42 -3.45 3.93; H21 0.63 -4.47 4.29; C22 1.67 -2.60 3.98; C23 2.90 -3.25 4.10; H24 3.80 -2.63 4.20; H25 3.43 -3.96 2.64; H26 2.92 -4.24 4.57; O27 1.63 -1.33 3.75; B(l) 0.10 -0.37 1.52; B(l) 0.53 1.20 2.15; B(l) 0.09 -3.60 2.32; B(l) 2.86 -4.57 1.52"}}, "notes": ["Rh(C2H4)2(acac)* is bound differently on the clean face (Rh to 2 Rh; C to 1 Rh (×3); O to 1 Rh (×2)), so the two faces' values are of unlike states.", "Rh(CH3C(O)CHC(CH2)O)(C2H4)2* is bound differently on the clean face (Rh to 3 Rh; C to 3 Rh; H to 1 Rh; C to 1 Rh (×2); O to 1 Rh), so the two faces' values are of unlike states.", "Some of the clean face's values are from a cell of another width.", "The two faces' tops are bound in unlike ways, so their difference includes a change of path.", "In RPBE the reactant lies above the free molecule at this structure, so barriers and rates from that state mean little there."], "doubts": ["Some of these results are doubtful; see the notes after them."], "notes_on_the_results": {"doubts": ["In rev-vdW-DF2 1 of 4 starts of Rh(C2H4)2(acac)* didn't stay as they were. The lowest of those moved an atom of the surface by 1.7 Å, 0.09 eV below the given state, which may be short-lived.", "On PET-MAD 12 of 112 starts of Rh(C2H4)2(acac)* on the clean face broke up, so it may split as it lands. Its state is only the lowest that stayed whole.", "Rh(CH3C(O)CHC(CH2)O)(C2H4)2* moves an atom of the slab or the layer by 1.55 Å, so it doesn't simply lie on the face as that was cut."]}, "run_times": ["a search for a fragment's layers with the learned potential PET-MAD (137 atoms): 9,647 s on 16 vCPUs (Intel Xeon).", "anneals by molecular dynamics, and relaxations with a learned potential, and not DFT (137 atoms): 132 s on one shared H100.", "relaxations with a learned potential, and not DFT (137 atoms): 2 s on one shared H100.", "rev-vdW-DF2 relaxation of a slab in our DFT code, 5 runs (137 atoms): 199 to 568 s each on 16 vCPUs (AMD EPYC, Intel Xeon).", "rev-vdW-DF2 single point on a slab in our DFT code, with a search for lower electronic states, 2 runs (137 atoms): 65 to 3,332 s each on 16 vCPUs (AMD EPYC, Intel Xeon).", "a search for a fragment's poses with the learned potential PET-MAD (164 atoms): 4,390 s on 16 vCPUs (Intel Xeon).", "a search for a step's saddles with the learned potential PET-MAD (164 atoms): 1,543 s on 16 vCPUs (AMD EPYC).", "rev-vdW-DF2 search for a saddle and its ends in our DFT code, with the learned potential PET-MAD choosing the steps (164 atoms): 2,101 s on 16 vCPUs (AMD EPYC).", "a run of our DFT code that needed more memory, 2 runs (137 to 164 atoms): 1,015 to 1,018 s each on 16 vCPUs (AMD EPYC, Intel Xeon).", "rev-vdW-DF2 single point on a slab in our DFT code, with a search for lower electronic states, 2 runs (137 to 164 atoms): 461 to 583 s each on 32 vCPUs (AMD EPYC).", "r²SCAN+rVV10 single point on a slab in our DFT code, with a search for lower electronic states, 2 runs (137 to 164 atoms): 564 to 610 s each on 16 vCPUs (AMD EPYC, Intel Xeon).", "optB88-vdW single point on a slab in our DFT code, with a search for lower electronic states, 2 runs (137 to 164 atoms): 141 to 504 s each on 16 vCPUs (AMD EPYC, Intel Xeon).", "RPBE single point on a slab in our DFT code, with a search for lower electronic states, 2 runs (137 to 164 atoms): 116 to 137 s each on 16 vCPUs (AMD EPYC).", "rev-vdW-DF2 force constants of an adsorbate by finite differences in our DFT code, 5 runs (164 atoms): 1,294 to 3,509 s each on 16 vCPUs (AMD EPYC, Intel Xeon)."]}